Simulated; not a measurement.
{"formula": "K2ZnTe2", "space_group": "Ibam", "property": "lattice thermal conductivity", "of": {"temperature_K": 600}, "method": {"name": "the phonons' Boltzmann equation with three-phonon, four-phonon and isotope scattering, and wave-like tunnelling between branches, on forces from r²SCAN+rVV10", "program": "The DFT code, phono3py 4.13 and FourPhonon 1.3, with our own scripts for the force constants", "known_error": "In our tests near 300 K, some in PBEsol, crystals that were too anharmonic for this method or had imaginary modes came out at 0.3 to 4 times the measured value."}, "notes": ["The crystal is taken as perfectly ordered, and any mixing of its elements on one kind of site, as in a solid solution, would usually lower the conductivity, and greatly if their masses differ widely.", "Wavevectors q are in the reciprocal axes of the conventional cell. After ≡ comes the shortest equivalent one.", "The values leave out spin–orbit coupling.", "The remaining notes are on the crystal's structure and ground state.", "The gap in r²SCAN+rVV10 is typically 20 to 30% too narrow, by our tests.", "With spin–orbit coupling a gap in r²SCAN+rVV10 is usually too narrow, so it needn't be nearer the real one than the gap without."], "caution": "Some of these results are doubtful; see the notes after them.", "structure": {"cell": {"a": 7.217, "b": 13.979, "c": 6.883}, "sites": [["K", "8j", 0.1841, 0.359, 0], ["Zn", "4a", 0, 0, 0.25], ["Te", "8j", 0.1959, 0.1076, 0]], "relaxed_in": "r²SCAN+rVV10", "starting_structure": "a calculated one from the Materials Project"}, "values": {"conductivity_W_per_m_K": null}, "ground_state": {"method": "r²SCAN+rVV10", "program": "dft", "energy_above_hull_meV_per_atom": 0, "magnetic_order": "none"}, "notes_on_the_results": {"notes": ["The conductivity isn't settled, since in displacements as large as thermal motion's at 600 K the cubic forces are 39.2% of the harmonic ones, and we trust force constants of the lattice at rest only up to 30%. Its phonons' widths are on average 7.7% of their frequencies. The fitted force constants give no imaginary phonon.", "The solution itself came to 0.58 W/(m K), as a mean over directions. That and the figures below may be far off, and count as no values. In our tests, crystals that were too anharmonic mostly came out at 0.4 to 0.9 times their measured conductivities, but CuI at 4 times. The force constants were fitted to the forces in 128 randomly displaced supercells, with Born charges found by perturbation theory with r²SCAN.", "By direction, the solution came to 0.49 W/(m K) along a, 0.42 along b and 0.82 along c.", "The heat capacity is 1.19 MJ/(m³ K). In displacements as large as classical thermal motion's, the cubic forces are 39% of the harmonic ones. The strongest bonds set that figure, which says little of a loosely held atom. Over all the modes, most of which carry little heat, the phonons' widths are on average 7.7% of their frequencies, and would be 5.0% without four-phonon scattering. Four-phonon collisions make 17% of the scattering of those that carry the heat.", "Half of the heat is carried by phonons below 25 cm⁻¹, and nine tenths below 72, in a spectrum that reaches 195. Half is carried by free paths of over 8.6 nm, in modes that hold 1.2% of the heat capacity. Half is carried by phonons that are faster than 1.4 km/s, and half by those that live longer than 4.7 ps. These medians follow whichever modes still carry the heat, so more scattering can raise them.", "By frequency, in steps of 20 cm⁻¹ from zero, the shares of the heat are 36, 35, 13, 8, 1 and 2%, with 4% above 120. By branch, counted from the lowest at each wavevector, the first 6 carry 29, 27, 22, 3, 2 and 2%, and the other 24 together 14%.", "These are the 8 modes with the largest shares of the heat on this mesh of 990 wavevectors, each with its number of equivalent wavevectors, its frequency, speed and lifetime, and their joint share: branch 2 at q = (0, 1/5, 0), ×2, 6 cm⁻¹, 1.3 km/s, 190 ps, 3.0%; branch 3 at q = (1/9, 1/5, 1/11), ×8, 23 cm⁻¹, 2.6 km/s, 12 ps, 2.3%; branch 2 at q = (0, 0, 1/11), ×2, 7 cm⁻¹, 1.6 km/s, 99 ps, 2.1%; branch 2 at q = (1/9, 0, 0), ×2, 8 cm⁻¹, 1.6 km/s, 83 ps, 2.1%; branch 1 at q = (0, 1/5, 1/11), ×4, 9 cm⁻¹, 1.4 km/s, 63 ps, 2.1%; branch 1 at q = (1/9, 0, 0), ×2, 7 cm⁻¹, 1.4 km/s, 100 ps, 2.0%; branch 1 at q = (1/9, 1/5, 0), ×4, 10 cm⁻¹, 1.4 km/s, 58 ps, 2.0%; branch 1 at q = (1/9, 0, 1/11), ×4, 9 cm⁻¹, 1.4 km/s, 49 ps, 1.6%. The modes nearest Γ also stand for the longer waves that the mesh misses, so their shares, and those of the lowest frequencies, depend on the mesh. The four-phonon rates are sampled at random, so the lifetime and share of a mode that is scattered mostly that way can be far off.", "It would be 18% higher without four-phonon scattering, the same with one isotope of each element, and the same by relaxation times, which treat every collision as resisting the flow. Tunnelling between modes gives 20% of it, or 0.11 W/(m K), which is left out of the shares of the heat above. Our own correction for the longest sound waves, which phono3py's mesh samples poorly, gives 9% of the conductivity. In grains of 100 nm, whose walls scatter every phonon, it is 0.49 W/(m K), or 84% as much. That includes 0.11 W/(m K) of tunnelling, which was calculated again with the walls' scattering added to the modes' widths. Of the heat in those grains, tunnelling aside, half is carried below 31 cm⁻¹ and nine tenths below 77, and the lowest three branches carry 74%. With tunnelling, the conductivity within such a grain is 0.40 W/(m K) along a, 0.33 along b and 0.73 along c. Tunnelling isn't calculated again for the mean values without four-phonon scattering and with one isotope of each element, but is held at 0.11 W/(m K).", "By the fitted force constants, the lowest optical mode at Γ is 50 cm⁻¹, with 94% of its kinetic energy on Te; and the lowest mode of the waves that double the cell, at the zone-boundary point q = (0, 0, 1) ≡ (0, 1, 0), is 17 cm⁻¹, moving the atoms mostly along c, with 65% of its kinetic energy on Te, 18% on Zn and 17% on K. Under 40 cm⁻¹ the fit can be off by tens of cm⁻¹, and can hide a weak instability. A mode can be low because its atoms are heavy, so these shares needn't show which atom is held most loosely.", "At 600 K its phonons are strongly damped. Heat then also shifts their frequencies, which is left out, and can change the value by a third or more.", "A separate calculation of its harmonic spectrum, by frozen waves, found no imaginary mode at its own wavevectors."]}, "run_times": {"this_property": ["Drawing of randomly displaced supercells: 1 s on 4 vCPUs (AMD EPYC).", "r²SCAN+rVV10 single point, 130 runs: from 6 s (40 atoms, 4 k-points) to 25 s (50 atoms, 12 k-points) on 16 vCPUs (AMD EPYC), summing to 27 min.", "r²SCAN+rVV10 single point, 2 runs (30 atoms, 4 k-points): 20 to 22 s each on 4 vCPUs (AMD EPYC).", "r²SCAN DFPT permittivity and Born charges with their ground state (10 atoms, 48 k-points, further k-points of its own for the field's response): 22 s on 4 vCPUs (Intel Xeon 6975P-C).", "phono3py and FourPhonon, phonon Boltzmann transport with three-phonon scattering and randomly sampled four-phonon processes, after a fit of force constants to given forces (10 atoms, 990 three-phonon q-points): 6.1 min on 16 vCPUs (AMD EPYC).", "Together these used 9.0 vCPU-hours."]}}